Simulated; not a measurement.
{"formula": "SrGa2As2", "space_group": "P2/m", "property": "Seebeck coefficient against doping and temperature", "of": {"carriers": "electrons"}, "method": {"name": "Boltzmann equation at a constant relaxation time, on HSE06's bands with spin–orbit coupling, as our own script fitted them to its levels and r²SCAN's", "program": "The DFT code and BoltzTraP2 26.3.1", "known_error": "In our tests on 16 doped crystals with gaps under 1 eV in r²SCAN, it missed 66 measured coefficients by 20 μV/K in the median, and nine in ten by under 70. Our checks add no k-points between the lines that a note describes, so a value can occasionally be off by several times what they show, above all where many bands cross near an edge, as in a supercell."}, "notes": ["Each mass is that of one parabolic band with as many electrons and the same conductivity or Seebeck coefficient. Those are of the electrons alone, and count the undoped crystal's own among them.", "The values without an axis are for grains of all orientations side by side. In so low a symmetry the axes are the conductivity's principal ones, which are found anew at each doping and temperature.", "While one sign of carrier conducts, the coefficient depends on how the relaxation time changes with energy, and not on its length. The second set of values has scattering in proportion to the density of states, which in doped crystals missed measurements by more, nearly always falling short, and sometimes had the wrong sign.", "Doping only moves the Fermi level in the static crystal's bands, which is crude at 10²¹ per cm³. Phonon drag and polarons are left out, and whether the crystal can be so doped or so heated isn't calculated."], "caution": "Some of these results are doubtful; see the notes after them.", "values": {"net_doping_per_cm3": [1e+18, 1e+19, 1e+20, 1e+21], "seebeck_coefficient_microvolt_per_K": {"300 K": [-265, -107, -89, -42], "600 K": [-414, -244, -161, -77], "900 K": [-529, -365, -223, -106]}, "seebeck_coefficient_with_scattering_by_density_of_states_microvolt_per_K": {"300 K": [-210, -47, 20, -12], "600 K": [-302, -117, 7, -8], "900 K": [-379, -196, -40, -5]}, "seebeck_coefficient_by_axis_microvolt_per_K": {"best conducting": {"300 K": [-272, -116, -93, -41], "600 K": [-431, -260, -166, -75], "900 K": [-554, -378, -228, -104]}, "second": {"300 K": [-256, -94, -73, -41], "600 K": [-383, -211, -142, -81], "900 K": [-478, -334, -210, -112]}, "third": {"300 K": [-260, -102, -95, -48], "600 K": [-409, -242, -166, -76], "900 K": [-518, -368, -223, -102]}}, "conductivity_over_relaxation_time_1e18_per_ohm_m_s": {"300 K": [0.18, 1.6, 10, 56], "600 K": [0.14, 1.2, 8.9, 53], "900 K": [0.099, 0.91, 7.5, 49]}, "conductivity_over_relaxation_time_by_axis_1e18_per_ohm_m_s": {"best conducting": {"300 K": [0.27, 2.5, 20, 110], "600 K": [0.23, 2.1, 17, 100], "900 K": [0.18, 1.7, 14, 95]}, "second": {"300 K": [0.18, 1.5, 6.6, 38], "600 K": [0.12, 1.1, 5.9, 36], "900 K": [0.077, 0.69, 5.0, 33]}, "third": {"300 K": [0.077, 0.65, 3.9, 21], "600 K": [0.057, 0.51, 3.6, 20], "900 K": [0.042, 0.38, 3.1, 19]}}, "undoped_seebeck_coefficient_microvolt_per_K": {"600 K": -293, "900 K": -177}, "undoped_seebeck_coefficient_with_scattering_by_density_of_states_microvolt_per_K": {"600 K": -614, "900 K": -342}, "undoped_seebeck_coefficient_by_axis_microvolt_per_K": {"best conducting": {"600 K": -559, "900 K": -398}, "second": {"600 K": 94, "900 K": 186}, "third": {"600 K": -539, "900 K": -454}}, "undoped_conductivity_over_relaxation_time_1e18_per_ohm_m_s": {"600 K": 0.0009, "900 K": 0.025}, "undoped_conductivity_over_relaxation_time_by_axis_1e18_per_ohm_m_s": {"best conducting": {"600 K": 0.0012, "900 K": 0.037}, "second": {"600 K": 0.0011, "900 K": 0.03}, "third": {"600 K": 0.00036, "900 K": 0.0096}}, "undoped_carriers_of_each_sign_per_cm3": {"600 K": 4500000000000000.0, "900 K": 1.7e+17}, "fermi_level_above_the_conduction_band_bottom_eV": {"300 K": [-0.01, 0.09, 0.25, 0.44], "600 K": [-0.1, 0.04, 0.21, 0.43], "900 K": [-0.24, -0.06, 0.14, 0.41]}, "conductivity_mass_in_electron_masses": {"300 K": [0.16, 0.18, 0.28, 0.51], "600 K": [0.21, 0.23, 0.32, 0.53], "900 K": [0.3, 0.31, 0.38, 0.57]}, "seebeck_mass_in_electron_masses": {"300 K": [0.17, 0.18, 0.68, 1.4], "600 K": [0.27, 0.32, 0.73, 1.3], "900 K": [0.53, 0.57, 0.84, 1.3]}, "highest_power_factor_over_relaxation_time_1e10_W_per_m_K2_s": {"300 K": 11, "600 K": 34, "900 K": 58}, "doping_at_that_power_factor_per_cm3": {"300 K": 3e+20, "600 K": 5e+20, "900 K": 6e+20}, "seebeck_coefficient_at_that_power_factor_microvolt_per_K": {"300 K": -65, "600 K": -104, "900 K": -132}, "with_a_coefficient_of_at_least_100_microvolt_per_K": {"highest_power_factor_over_relaxation_time_1e10_W_per_m_K2_s": {"300 K": 1.8}, "doping_at_that_power_factor_per_cm3": {"300 K": 1e+19}, "seebeck_coefficient_at_that_power_factor_microvolt_per_K": {"300 K": -101}}, "gap_of_these_bands_eV": 0.83}, "structure": {"cell": {"a": 9.621, "b": 4.056, "c": 12.559, "beta": 95.84}, "sites": [["Sr", "1a", 0, 0, 0], ["Sr", "1g", 0.5, 0, 0.5], ["Sr", "2n", 0.2011, 0.5, 0.2758], ["Ga", "2m", 0.1077, 0, 0.5633], ["Ga", "2m", 0.4, 0, 0.0533], ["Ga", "2n", 0.196, 0.5, 0.8238], ["Ga", "2n", 0.3932, 0.5, 0.7198], ["As", "2m", 0.0522, 0, 0.7576], ["As", "2m", 0.4504, 0, 0.2536], ["As", "2n", 0.244, 0.5, 0.0236], ["As", "2n", 0.2594, 0.5, 0.5343]], "relaxed_in": "r²SCAN", "starting_structure": "a calculated one from the Materials Project"}, "ground_state": {"method": "r²SCAN", "program": "dft", "energy_above_hull_meV_per_atom": 0, "magnetic_order": "none"}, "notes_on_the_results": {"notes": ["The bands are r²SCAN's, corrected by a fit to HSE06's own levels at 35 k-points. Near the edges the fit misses a point that is left out of it by about 6 meV, on average.", "The bands have a gap of 0.83 eV, against a gap of 0.58 eV in r²SCAN with spin–orbit coupling. HSE06 was made self-consistent on a thin k-mesh, which can widen a narrow gap by about 0.05 eV.", "The sums count the calculated bands' states within 1.2 eV of the band edges, with BoltzTraP2's limit on the Fermi function's argument (fd._FD_XMAX) set to 60. For the second set, our script finds the mean squared velocity at each energy in bins of 0.005 meV, on up to eight randomly shifted k-meshes.", "BoltzTraP2 interpolated the bands from 1,140 k-points that symmetry leaves distinct, and misses further points near the edges by about 1 meV. The crystal's lattice planes lie up to 12.5 Å apart, so each k-point near a band edge was put on a line of 16 across the zone, at right angles to those planes. As a check, the sums were repeated with lines of half as many, and with a Fourier series that is smoother from one line to the next, each time with other random shifts. That changes the given tables of Seebeck coefficients and conductivities by 2% or less, with a coefficient's size taken as at least 86 μV/K and at most 500.", "The undoped crystal's own electrons and holes change the coefficient by 10 μV/K or more up to 10¹⁸ per cm³ at 900 K, and the second set's often at heavier doping and lower temperature too. Those values hang on the gap, and on giving electrons and holes the same relaxation time.", "The undoped values hang on the gap, and the coefficient above all on the assumption that electrons and holes have the same relaxation time. At 600 K they hold only for a perfect crystal, since a real one's defects can outnumber so few carriers. At 300 K so few carriers cross the gap that they aren't given.", "The highest power factor is sought among the dopings of 10¹⁷ to 10²¹ per cm³ that give the coefficient the carriers' own sign, and leave the Fermi level within 0.5 eV of the gap. At 300 K its coefficient is under 100 μV/K in size, so the carriers' own conduction of heat would leave a poor thermoelectric.", "The remaining notes are on the crystal's structure and ground state.", "At its size, the gap in r²SCAN is typically 20 to 40% too narrow, by our tests, and can be under half the real one."]}, "run_times": {"this_property": ["r²SCAN+SOC single point with band energies, 10 runs (20 atoms, 48 k-points): from 28 s (bands at 5 k-points) to 90 s (bands at 58 k-points) on 16 vCPUs (AMD EPYC), summing to 10 min.", "Gaussian-process model of a hybrid's correction to the bands, 3 runs: 2 s each on 4 vCPUs (AMD EPYC), summing to 6 s.", "HSE06+SOC single point with band energies, 5 runs (20 atoms, 8 k-points, bands at 6 k-points, light settings): 88 to 99 s each on 32 vCPUs (AMD EPYC), summing to 7.8 min.", "r²SCAN+SOC single point with band energies, 14 runs (20 atoms, 48 k-points): from 2.7 min (bands at 59 k-points) to 13 min (bands at 58 k-points) on 16 vCPUs (Intel Xeon), summing to 68 min.", "BoltzTraP2, band interpolation and Boltzmann transport, 3 runs (20 atoms, 11 bands): from 21 s to 48 s (both of those: 1,140 irreducible k-points) on 4 vCPUs, summing to 97 s.", "Together these used 25 vCPU-hours."]}}